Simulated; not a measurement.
{"formula": "K2MgZrMo4O16", "space_group": "C2/m", "property": "spin–orbit splittings at the band edges", "method": {"name": "r²SCAN with spin–orbit coupling", "program": "dft", "known_error": "In our tests on 11 semiconductors with no atom heavier than tellurium, r²SCAN's split-off energies were typically 5% under the measured ones (in Carrier and Wei, arXiv:cond-mat/0403409), while its gaps are usually too narrow, and its spin splittings have had only one test against measurement (Sakano et al., arXiv:1205.3005)."}, "notes": ["The bands, and so the gap, were made self-consistent with spin–orbit coupling, with no atom moved.", "The crystal has an inversion, which with time reversal keeps every level twofold, so no band's spins are split.", "Coordinates of k are in the reciprocal axes of the conventional cell.", "The remaining notes are on the crystal's structure and ground state.", "In a wide-gap oxide of Ti, V, Nb, Ta, Mo or W, the gap in r²SCAN is typically 0 to 15% below the measured edge of absorption, by our tests."], "values": {"r²SCAN_gap_without_the_coupling_eV": 3.59, "r²SCAN_gap_with_the_coupling_eV": 3.59, "valence_top_at": "zone-boundary point k = (0, 0, 0.5)", "conduction_bottom_at": "Γ", "valence_spin_splitting_meV": 0, "valence_spin_splitting_coefficient_α_eV_Å": 0, "conduction_spin_splitting_meV": 0, "conduction_spin_splitting_coefficient_α_eV_Å": 0}, "structure": {"cell": {"a": 17.466, "b": 5.783, "c": 10.024, "beta": 125.11}, "sites": [["K", "4i", 0.2438, 0, 0.2563], ["Mg", "2a", 0, 0, 0], ["Zr", "2d", 0, 0.5, 0.5], ["Mo", "4i", 0.1299, 0, 0.8015], ["Mo", "4i", 0.3748, 0, 0.7129], ["O", "4i", 0.0891, 0, 0.9241], ["O", "4i", 0.2499, 0, 0.9254], ["O", "4i", 0.2538, 0, 0.5954], ["O", "4i", 0.4133, 0, 0.5774], ["O", "8j", 0.0857, 0.2489, 0.1669], ["O", "8j", 0.0893, 0.2538, 0.6732]], "relaxed_in": "r²SCAN", "starting_structure": "a calculated one from the Materials Project"}, "ground_state": {"method": "r²SCAN", "program": "dft", "energy_above_hull_meV_per_atom": 1, "magnetic_order": "none"}, "notes_on_the_results": {"notes": ["Without the coupling, neither edge is a threefold level that lies clear of the other bands, so no split-off energy is given."]}, "run_times": {"this_property": ["r²SCAN+SOC single point with band energies (24 atoms, 24 k-points, with a search for the band edges over many further k-points): 22 s on 16 vCPUs (Intel Xeon)."]}}